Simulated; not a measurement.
{"formula": "Zr2Ir", "space_group": "I4/mcm", "property": "surface energy and work function", "of": {"face": "(1 1 0)", "termination": "half a plane of Zr, with Zr at 1.59 Å beneath it as cut"}, "method": {"name": "r²SCAN on a slab", "program": "dft", "known_error": "In our r²SCAN tests, work functions were 0.2 eV too low on average and up to 0.7 (37 faces of 16 crystals), and five elements' mean surface energies within 21% of measurement; compounds' are untested."}, "notes": ["The surface stress is rough: in our test on one face of a metal, it went from 0.8 to 1.9 N/m with the mesh and the thickness.", "The cut leaves half of one plane on each side, and a face that ends in a whole plane can have very different values.", "The cut breaks 37.6 Zr–Zr (3.19 to 3.67 Å) and 15.1 Zr–Ir (2.80 Å) bonds per nm², for the two new faces together.", "The slab is bare and stoichiometric. A learned potential (PET-OMat) chose its cut and starting positions, from which r²SCAN relaxed it. A reconstruction may have been missed, and no other thickness was tried.", "The values leave out spin–orbit coupling.", "The remaining notes are on the crystal's structure and ground state.", "A real form can lie above another if it is made at high pressure or temperature. DFT can also misrank two forms, as r²SCAN puts rutile above anatase, and hcp Co above bcc."], "caution": "The crystal's structure or ground state is in some doubt; see the notes after the results.", "values": {"surface_energy_J_per_m2": 1.89, "work_function_eV": 3.39, "tensile_surface_stress_averaged_over_directions_N_per_m": 1.5, "outer_atoms_move_out_from_slab_middle_A": {"Zr": -0.31}}, "structure": {"cell": {"a": 6.502, "c": 5.779}, "sites": [["Zr", "8h", 0.1735, 0.6735, 0], ["Ir", "4a", 0, 0, 0.25]], "relaxed_in": "r²SCAN", "starting_structure": "a calculated one from the Materials Project", "slab": {"atoms": 36, "thickness_A": 13.8, "surface_cell": {"a": 5.43, "b": 9.81, "gamma": 94.2}}}, "ground_state": {"method": "r²SCAN", "program": "dft", "energy_above_hull_meV_per_atom": 33, "magnetic_order": "none"}, "notes_on_the_results": {"notes": ["Another cut of this face gives 1.91 J/m², as the mean of its two sides.", "The remaining notes are on the crystal's structure and ground state.", "The crystal lies 33 meV per atom above another structure of this formula, one from Alexandria in space group Pnma."]}, "run_times": {"this_property": ["The learned potential PET-OMat, first guess at the structure, which DFT may not use (6 atoms): 9 s on 4 vCPUs (Intel Xeon).", "The learned potential PET-OMat, screening and relaxations of candidate slabs, 3 runs (at most 112 atoms): from 28 s (1 face) to 1.9 min (13 faces) on 16 vCPUs (AMD EPYC), summing to 2.9 min.", "r²SCAN relaxation in a fixed cell, 3 runs (cell with vacuum): from 30 s (18 atoms, 49 k-points, 7 steps) to 78 s (30 atoms, 35 k-points, 6 steps) on 16 vCPUs, summing to 2.8 min.", "r²SCAN relaxation in a fixed cell (24 atoms, 49 k-points, cell with vacuum, 6 steps): 5 s on one H100 GPU.", "r²SCAN single point, 5 runs: from 28 s (6 atoms, 1,600 k-points) to 9.3 min (24 atoms, 100 k-points, cell with vacuum) on 4 vCPUs, summing to 15 min.", "r²SCAN single point, 3 runs: from 25 s (18 atoms, 100 k-points, cell with vacuum) to 83 s (36 atoms, 60 k-points, cell with vacuum) on 16 vCPUs (AMD EPYC), summing to 2.5 min.", "Together these used 3.2 vCPU-hours and 5 s of an H100.", "These runs were for 4 cuts of its faces together."]}}